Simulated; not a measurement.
{"film": "amorphous In–Ga oxide (In:Ga = 3:1)", "defect": "an oxygen vacancy", "method": "Plane-wave PAW DFT in VASP 6.6.1, with the potentials In_d, Ga_d_GW, Zn, O and H, at 450 eV, in a periodic amorphous cell of about 72 metal atoms, made self-consistent at the one k-point (¼, ¼, ¼). Each run begins with a rough one in PBEsol, which in a charged cell gives a BRMIX warning, as it starts from neutral atoms. Every run is a single point at a structure that r²SCAN relaxed in our DFT code, in a cell that a learned potential had quenched. A defect's structure is a minimum from a search about one site. It needn't be the lowest there, nor its charge the stable one. The cell has one defect for about 100 O, and a uniform background cancels any charge. Its O are matched to the perfect film's by the least movement, which also names any vacant site, and a distance from the defect is from the nearest of that site and its H. r²SCAN and LAK are meta-GGAs, and HSE06 is a screened hybrid. A quadrupole coupling, as NMR sees it, is C_Q = eQV_zz/h, where V_zz is the largest principal value in size of the electric field gradient at the nucleus, with the atoms at rest and no spin. η is that tensor's asymmetry, from 0 to 1, and near 1 the sign of C_Q means little. Q is 2.85783 for ²H, −25.58 for ¹⁷O, 772 for ¹¹⁵In, 107 for ⁷¹Ga and 122 for ⁶⁷Zn, in mb (Pyykkö, Mol. Phys. 116, 1328, 2018), the last good to 8%. The cores are frozen, so their polarisation is left out. The atoms described are any H, any hydroxyl's O, the nearest metal to any H on metal and, where electrons are trapped, the nearby metal or pair of metals whose spheres gain most s electrons in r²SCAN. Beside an H, those must also match the metals that hold the electrons in our DFT code. If that leaves no O or no metal, the most changed one is added, which is that within 4 Å whose 1s level the defect moves most, up or down. In, Ga and Zn count as bonded to O within 2.65, 2.35 and 2.5 Å, and to H within 2.45, 2.2 and 2.25, and H to O within 1.3.", "film's_making": "The film is modelled by 8 cubic, periodic and stoichiometric cells of 180 atoms, with no surface and no hydrogen of their own. A learned potential cooled each from a melt, at 10 K/ps from 1,900 to 700 K, at no pressure. r²SCAN relaxed the cells to zero pressure, though a cube keeps a shear stress of about 1 GPa, and aged them: it put a vacancy (neutral, and +2) or a proton at each O, or a hydride beside each metal atom, relaxed, undid that and relaxed again, and kept any form that was over 0.04 eV lower with no O–O or metal–metal bond. A wider search can still find lower ones. A sputtered or ALD film isn't made so, and its structure may differ.", "known_errors": "Against PySCF's r²SCAN with all electrons in 11 small molecules, the gradients at In, Ga and Zn were on average 10 to 12% too small with the usual potentials, and 2 to 4% with semicore ones, which free the next s and p shells. With either they were about 4% too small at O, and 3% too large at H. In four cells of amorphous InGaZnO₄, semicore potentials raised In's by 10%, Ga's by 9% and Zn's by 4%. No value here is corrected for that. In five defects' cells with the usual potentials, a cutoff of 600 eV or four k-points moved an element's in r²SCAN by under 1% on average. No larger cell was tried, and no second code has repeated a film.", "lab_check": "Against seven measured couplings of Zn, Ga and O in crystalline oxides and hydroxides, r²SCAN's median miss was 20%, which misses our bar of 15%, LAK's 20% and HSE06's 18%. r²SCAN's were 20 to 26% too small at three Ga, 43% at the one Zn, and up to 17% too large at three O. With semicore potentials, which we tried afterwards, its median miss was 18%. We found none at In or H, or in a film.", "series": "Quadrupole couplings: oxygen vacancies in amorphous In–Ga oxide (In:Ga = 3:1)", "cell": {"name": "cell 3, site 144", "atoms_with_no_defect": "In54 Ga18 O108", "side_Å": 13.35, "film's_density_g/cm³": 6.51}, "charge": "+2", "metals_about_the_vacant_site_in_the_perfect_film": "In2Ga", "atoms_within_4_Å_of_the_defect_or_described_below,_by_their_numbers_in_this_cell,_xyz_in_Å": "the vacant site: 0.00 0.00 0.00; O 75: -1.38 1.29 0.15; In 3: -0.94 -0.31 -2.26; In 40: -1.18 0.79 2.17; Ga 71: -0.64 2.66 -0.83; O 131: 1.64 -1.98 1.43; O 112: -2.51 -1.13 -1.04; O 165: 2.54 -0.95 -1.24; Ga 60: 2.89 -0.94 0.52; O 93: -0.74 1.79 -2.46; O 74: -0.08 -3.24 -0.61; O 162: -2.76 -0.51 1.80; O 86: 0.30 0.18 3.41; O 140: 0.70 -1.05 -3.23; O 160: 1.12 3.22 -0.62; In 50: -2.49 -2.30 0.79; O 88: 3.12 0.64 1.41; In 37: -3.57 0.54 -0.20; In 23: 1.47 -2.69 -1.93; Ga 59: 0.57 -3.51 1.12", "about_this_form": ["A wider search in r²SCAN has since found a lower form at this site and charge."], "nuclei": [{"nucleus": "¹⁷O of atom 165", "is": "the most changed O within 4 Å", "neighbours_(and_how_many_O_each_metal_has)": "Ga at 1.80 Å (4 O), In at 2.16 Å (6 O), In at 2.18 Å (5 O)", "from_the_defect_Å": 2.98, "in_the_perfect_film": "Ga at 1.85 Å (4 O), In at 2.24 Å (6 O), In at 2.25 Å (5 O)", "moved_from_there_Å": 0.27, "in_the_perfect_film_in_r²SCAN": {"C_Q_MHz": -3.26, "η": 0.91}, "C_Q_MHz": {"r²SCAN": 4.83, "LAK": 4.42, "HSE06": 5.06}, "η": {"r²SCAN": 0.67, "LAK": 0.7, "HSE06": 0.67}}, {"nucleus": "⁷¹Ga of atom 60", "is": "the most changed metal within 4 Å", "neighbours": "O at 1.80, 1.83, 1.86 and 2.10 Å; nearest metal In at 2.92 Å", "from_the_defect_Å": 3.09, "in_the_perfect_film": "O at 1.82, 1.85, 1.85 and 1.93 Å; nearest metal In at 3.16 Å", "moved_from_there_Å": 1.25, "in_the_perfect_film_in_r²SCAN": {"C_Q_MHz": 17.0, "η": 0.92}, "C_Q_MHz": {"r²SCAN": 30.3, "LAK": 30.7, "HSE06": 31.6}, "η": {"r²SCAN": 0.52, "LAK": 0.51, "HSE06": 0.51}}], "other_atoms_within_4_Å": {"columns": "the atom (and its neighbours), its distance from the defect in Å, C_Q in MHz in the perfect film in r²SCAN, the same here in r²SCAN, LAK and HSE06, and η here in r²SCAN", "rows": ["O 75 (In2Ga, was In3Ga) 1.90 -2.76 3.92 3.57 4.18 0.44", "In 3 (4 O, was 5 O) 2.47 -118 -266 -262 -284 0.78", "In 40 (4 O, was 5 O) 2.59 -195 232 228 245 0.88", "Ga 71 (4 O) 2.86 11.2 -9.1 -9.1 -9.5 0.80", "O 131 (InGa2, was In2Ga2) 2.94 -3.24 5.55 5.14 5.78 0.85", "O 112 (In4) 2.95 2.76 2.15 1.99 2.26 0.76", "O 93 (InGa2) 3.13 4.89 5.07 4.66 5.31 0.35", "O 74 (In2Ga) 3.30 4.59 3.50 3.14 3.78 0.19", "O 162 (In4) 3.34 -2.44 -2.02 -1.86 -2.18 0.28", "O 86 (In4) 3.43 -3.23 -3.81 -3.50 -4.03 0.21", "O 140 (In3) 3.47 4.83 5.68 5.33 5.97 0.72", "O 160 (In2Ga) 3.47 5.56 5.52 5.16 5.72 0.36", "In 50 (5 O) 3.48 381 371 -368 -390 1.00", "O 88 (In2Ga, was In3Ga) 3.48 4.86 4.56 4.19 4.79 0.66", "In 37 (6 O) 3.62 223 -234 -232 -247 0.91", "In 23 (6 O) 3.63 121 200 199 210 0.58", "Ga 59 (4 O) 3.73 10.8 -7.2 -7.1 -7.5 0.94"]}, "run_times": ["r²SCAN ground state, with core levels and field gradients, in VASP, 2 runs (179 to 180 atoms): 660 to 956 s each on 16 vCPUs (AMD EPYC, Intel Xeon).", "LAK ground state, with core levels and field gradients, in VASP (179 atoms): 1,399 s on 16 vCPUs (AMD EPYC).", "HSE06 ground state, with core levels and field gradients, in VASP (179 atoms): 3,333 s on 16 vCPUs (AMD EPYC)."]}